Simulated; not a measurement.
{"film": "CuAl", "face": "η₂-CuAl(001)", "precursor": "Cu(dmap)2", "co_reactants": ["AlH(CH3)2"], "abbreviations": {"Hdmap": "1-dimethylamino-2-propanol, C5H13NO", "dmap": "1-dimethylamino-2-propoxide, C5H12NO"}, "about": "A calculated cycle of thermal atomic layer deposition (ALD), in growth on one face of the film itself, so it says nothing of nucleation on another material. Its values are calculated, and use a measurement only where they say so. The precursor and the process may never have been tried, and volatility wasn't calculated. * marks an adsorbed species, (g) a gas and (s) a solid. Formulas show which atoms are joined, and no multiple bonds.", "caveat": "In rev-vdW-DF2's tests of this slab with Cl, CO and an adatom, a finer k-mesh than the energies' moved an energy of adsorption by up to 0.02 eV (1.6%), a wider cell (where the site was the same) by 0.01 eV (1.1%), and more held layers by 0.05 eV (3.6%), where the percentages are of those energies' mean size. The film is taken to be this form of the crystal, though it may grow in another, or be amorphous.", "series": ["Thermal ALD on η₂-CuAl(001) with AlH(CH3)2, in which the metal's precursor changes", "Thermal ALD on η₂-CuAl(001) from Cu(dmap)2, in which the co-reactant changes", "Thermal ALD from Cu(dmap)2 and AlH(CH3)2, in which the film or its face changes"], "conditions": "Cu(dmap)2 at 10 Pa for 2 s, then AlH(CH3)2 at 100 Pa for 10 s, each followed by 5 s in vacuum. Single AlH(CH3)2 units are in equilibrium with larger molecules, which are taken to land as such units with no barrier.", "method": {"slab": "The slab was cut from the crystal at rev-vdW-DF2's lattice (a = 12.064, b = 4.085, c = 6.914 Å), and is 11.3 Å thick, with its lowest 70% of atoms held and Al and Cu outermost. That cell is monoclinic, with β = 124.9°. In rev-vdW-DF2 it had the lowest surface energy of 43 endings of 6 low-index faces that aren't polar, each in its smallest cell, at chemical potentials midway between those of the film's equilibria with its two neighbouring solids.", "dft": "Plane-wave PAW DFT in our DFT code. Each adsorbed fragment and each step was calculated alone on a slab about 11 to 14 Å wide. Learned potentials proposed poses and paths, and rev-vdW-DF2 gave the structures and the adsorbates' harmonic vibrations. r²SCAN+rVV10, optB88-vdW and RPBE are single points on those. optB88-vdW is close kin to rev-vdW-DF2, so their agreement shows little. RPBE has no dispersion, and can leave a molecule unbound on those structures, which acts as a false barrier to its landing, so its kinetics means little for bulky precursors.", "network": "The steps were listed by rule: the loss of each ligand, the scissions of small fragments, chosen transfers of H and of ligands, and the ways to volatile products. A step outside that list may be faster. A metal complex or silane that any of our cycles doses is taken only in the pose in which it lands, even where a step makes it on the face. Some have a form that is lower by 0.2 to about 2 eV, so such a step can be far too slow. A larger ligand breaks down only by the one or two routes that a rough search with the learned potential PET-MAD found easiest, and takes H in one order. That choice matters: for one Ru precursor, adding other cycles' carbon fragments cut the growth 7 to 600 times, and the precursor's own deposition thousands of times. The co-reactant by itself runs on all this cycle's steps, which depend on the precursor's ligands, so its own deposit, and whether growth counts as self-limited, can differ greatly between cycles on one face.", "rates": "Harmonic transition-state theory, on the adsorbates' own modes less a saddle's lowest, with those under 50 cm⁻¹ raised to that, and ideal gases with their full entropy. There's no tunnelling, and equivalent paths count once. Diffusion and a molecule's landing in its adsorbed state are assumed to have no barrier. An atom joins or leaves a solid, with no barrier, as a bare adatom. On a flat face a lone one usually lies well above the solid, so the last ligand may leave more easily at a real step or island. A metal atom can also do so with one of the face's O, as at a kink, and in a further run with one halogen. Either can give etching, which may or may not be real. Where DFT's layers of a compound film's own elements, or of Al or Zn, gather into islands, atoms also pass straight between those and the solids, which can speed etching as well as growth, though a step's values are a lone adatom's. Other atoms first have to leave theirs.", "simulation": "Our own mean-field rate equations, with 15 sites a nm² and nothing fitted to measurements, ran from the clean face for up to 100 cycles. Residues can go on building up for thousands, so even a growth that isn't marked as still changing may later fall, or stop. By-products never return, one with a metal, Si or B but no C or H leaves no faster than its vapour pressure in that functional allows (where it isn't also a reactant, and the calculated solids and 100 Pa of O2 can make it up; RPBE's is often many powers of ten above the others', and can give false etching), and the face keeps its structure. In a cycle, residues stay on top and block the face, and a solid that their chemical potentials favour is only noted. The precursor was also run by itself, on the steps that all its cycles on this face share, and once more with its metal's carbides, nitrides, oxides and phosphides free to grow and one atomic layer of the film within reach. Any carbon of its own can also become graphite, with no barrier, in a third such run, and in no other. In those three its own O, and its N except on a nitride, are crowded as its other fragments are. No other solid has a surface of its own, so the model can miss the growth of an oxide that ends a real window. The cycles ended sooner only where they repeated exactly, or were very slow to integrate. Any others are marked as still changing if their deposit varied by over 5% plus 0.005 atoms a nm² in the last 30, unless they swing. A swing's mean can depend on the time steps. The metal and each calculated compound of the film's two elements can grow, with no barrier to nucleation or to mixing, though a bare metal atom reaches a compound only through its pure solid, and one atomic layer of the earlier film can react in each cycle, or in the whole of a reactant's run by itself. Many windows rest on that depth. Bare foreign adatoms that are under 1e-20 a site name no solid, unless the face also holds islands of them, or bare carbon chains.", "crowding": "A fragment's binding weakens as in DFT's layers of it, or of one with the same two or more atoms other than H, and steeply beyond the densest, which a small cell can make too sharp for a large ligand. Any other, and NH3, is raised by the layer's spreading pressure times its van der Waals footprint, and if it's volatile by at most its binding. Any attraction in DFT's layers is left out, unless single atoms gather into islands. A gas with a calculated vapour pressure counts as volatile above 1e-4 Pa, a sharp switch that can itself start or stop the growth. Only this cycle's own layers lend their curves, so another cycle on this face may crowd the same fragment differently. A molecule that may lie on top of the layer takes almost no room, so one that evaporates slowly can pile up past a layer. A metal complex's saddle is raised as its reactants are, and any other by the mean of its two sides. There are no hydrogen bonds between unlike species, so NH3 and H2O are hindered too much. In 5678 of our rev-vdW-DF2 calculations of a fragment or a saddle in a layer of another, made after this rule was chosen, the mean rise was 0.52 eV, and 0.80 eV by this rule, whose mean error was 0.50 eV (77% of the rises' mean size). 40% of those layers were of O, CO, Cl or F, and 75% on pure metals. A full layer can jam, since a step's products need their whole size in it, which can give a false lack of growth. Growth can be very sensitive to those sizes: making one residue 7% smaller cut one cycle's a hundredfold, and giving fragments that differ only in H their own sizes, in place of one, moved some onsets by over 200 K, in several functionals alike. The model also assumes that H crowds only H, that bare metal atoms crowd only each other, that a co-reactant's own O, N, halogen, Si, B, Al or Zn species crowd only each other (but for O beside a halide or oxide precursor), and that all the rest crowd each other. In DFT's layers those groups do crowd each other. The assumption stands in for a real layer's defects and for reactions on top of it, so the groups' amounts can add up to more than a real face holds. One further run has a single group. Where a layer was calculated in two cells, and its lone fragment binds more strongly in the wider one than in the narrower, that gain is left out, as is any smaller repulsion."}, "checks_against_measurements": ["This model missed our pass mark against published processes (70% of each outcome right, and temperatures within 50 K, better than guessing their median and 75% in order). So did an earlier version, whose cases guided its changes. It ran at its own doses, on flat faces, and is fitted to no case, but wasn't built blind to any. Growth counted, self-limited or not, at any temperature that the paper tried, unless one foreign solid stayed favoured. The figures are rev-vdW-DF2's. Its new cases are too few for a pass. Of 6 processes that grew the metal, it grew it in 3, but all of those are just old cases with one more dose. In 6 that grew an oxide or a nitride, it grew no metal, but nothing else either. For 7 precursors, its temperatures of decomposition were a mean 219 K from the published ones (42% of the absolute temperature; +162 K with its sign), or 120 K (23%; +40 K) if their carbon can become graphite, against 85 K for guessing their median. Many of the published ones are only upper bounds, and one is disputed. On the old cases, which are no test of the changes, it grew the metal in 19 of the 24 that did (RPBE in 4, and rev-vdW-DF2 in 2 if every adsorbate crowds every other), and wrongly in 3 of the 11 that didn't. It was off by 78 K (16%; +58 K) in 18 lowest reported temperatures of growth, against 47 K for guessing, and by 267 K (50%; +255 K) in 8 of decomposition, or 126 K (24%; +37 K) with graphite, against 86 K. Temperatures outside 50 to 650 °C count as those ends, and without graphite 9 of the 15 precursors didn't decompose below 650 °C. Most of the processes that grew the metal burn the ligands of Ru, Rh or Ir, and none confirms the model's growth from a chloride, or of a silicide or an aluminide.", "The model also missed our pass mark on published processes for Co, Cu, Ni, Pt, W and four nitrides, with no silicide or aluminide among them. They were listed beforehand, but the model was then changed after runs on closely related cycles, and a few weren't calculated. In rev-vdW-DF2 it grew the metal in 13 of 15 that did (7 if every adsorbate crowds every other, and 4 in RPBE), though two of those were only a Cu precursor's own decomposition. The count stayed at 13 until more of nitrogen's steps were added, which made it 14, but that came after these results had been seen, so the gain is no test. It grew the metal in just 2 of 12 more that had been set aside as poorer tests. It grew a conducting nitride in 2 of 10 that did, and only from 450 °C. Of 28 that gave an oxide, another nitride or nothing, it wrongly grew the conductor in 11 (4 with that crowding), and nothing in 14. With O₂ or O₃ as the only co-reactant, all 12 processes of Co, Cu, Ni and W really gave oxides, but it gave the metal in 7. It was off by a mean 122 K (23% of the absolute temperature; +89 K with its sign) in 11 lowest reported temperatures of growth, most of all on the nitrides, against 79 K for guessing their median. In 11 temperatures of decomposition, many only bounds and none on Cu or Ni, it was off by 264 K (51%; +264 K), or 135 K (26%; +84 K) with graphite, against 66 K. Those figures count as 650 °C the 2 that didn't grow below that, and the 7 that didn't decompose (1 with graphite).", "Against the tabulated enthalpies of 26 whole reactions of 12 precursors (halides, carbonyls and RuO₄), for each molecule of precursor, the mean absolute error was 1.57 eV (47% of the mean size) in rev-vdW-DF2, 1.59 (47%) in r²SCAN+rVV10, 1.94 (57%) in optB88-vdW and 1.76 (52%) in RPBE. Every one was too far uphill in every method, so the methods' spread doesn't show this error. VASP repeated three of them in all but RPBE, and was a further 0.05 to 0.36 eV uphill (2% to 13% of the error). In rev-vdW-DF2, 93 differences between them of over 0.3 eV (5.1 on average) were 15% off, and 95% had the right sign. So rev-vdW-DF2 missed our pass mark (0.5 eV and 15%). For 3 that burn two precursors' ligands, the mean absolute error was 5.53 eV (8.9% of the mean size) in rev-vdW-DF2, 4.46 (7.1%) in r²SCAN+rVV10, 5.67 (9.1%) in optB88-vdW and 4.88 (7.8%) in RPBE. So rev-vdW-DF2 missed our pass mark (the same).", "Against 15 barriers of small molecules on Ru, Rh, Ir and NiAl, derived from measurements (three are those of functionals that match molecular beams, one of them RPBE), the mean absolute error was 0.41 eV (46% of the mean size) in rev-vdW-DF2, 0.50 (55%) in r²SCAN+rVV10, 0.35 (39%) in optB88-vdW and 0.16 (18%) in RPBE. On average rev-vdW-DF2 put the 7 from the gas 0.56 eV (77%) too low, the 5 splittings on the surface 0.29 eV (31%) too low and the 3 recombinations 0.28 eV (22%) too high. In rev-vdW-DF2, 29 differences between them of over 0.2 eV (0.87 on average) were 58% off, and 86% had the right sign. So rev-vdW-DF2 missed our pass mark (0.2 eV and 25%, with differences under 50% off and 85% right in sign). RPBE met it. Trends between faces are barely tested. No measured case had a halogen, a precursor or a large ligand, or was on Mo or a silicide.", "Against 9 binding energies of H, O and small molecules on Ru, Rh and Ir, derived from measurements, the mean absolute error was 0.33 eV (29% of the mean size) in rev-vdW-DF2, 0.49 (43%) in r²SCAN+rVV10, 0.33 (29%) in optB88-vdW and 0.29 (25%) in RPBE. In rev-vdW-DF2, all of them were too strong. RPBE's error is mostly that of NH₃ and two alkanes, which it binds too weakly or not at all. In rev-vdW-DF2, 7 differences between them of over 0.2 eV (0.61 on average) were 25% off, and 100% had the right sign. So rev-vdW-DF2 missed our pass mark (0.2 eV and 25%, with differences under 50% off and 85% right in sign). Trends between faces are barely tested. No measured case had a halogen, a precursor or a large ligand, or was on Mo or a compound."], "this_network": {"fragments": 92, "steps": {"with a saddle": 141, "with no saddle on their lowest proposed path": 1}, "layers": 20}, "how_steps_are_given": "Each functional's list is the reaction energy and the barrier (electronic, in eV), and log10 of the rate constant per second at 200, 300 and 400 °C. All are for the bare face, and count from reactants that lie apart, so crowding changes them. A rate is the constant times each reactant's coverage, and a landing's is for one site at its dose's pressure. The bonds and the prefactor are rev-vdW-DF2's, and the prefactor goes with the electronic barrier at 300 °C. The lists of fastest steps rank only scissions, chosen transfers and desorption, and not additions or most other reverse steps, which may be faster.", "cycle": {"simulation": "rev-vdW-DF2's at 50 °C", "outcome": "self-limited growth, off the film's composition; a dose converts or removes nearly all of the main solid within reach, so the amounts may depend on that assumed depth", "its last cycle's balance for each Cu atom, to two figures, without traces but with side reactions, which an endless supply of gas can make huge": "Cu(dmap)2(g) + 2.1 [AlH(CH3)2]2(g) + 0.43 AlH(CH3)2(g) → 0.09 Cu9Al4(s) + 0.19 CuAl(s) + 1.4 Al(dmap)(CH3)2(g) + 0.52 AlH2(dmap)(g) + 2.1 Al(CH3)3(g) + 0.047 Hdmap(g) + 1.8 H2(g)", "doubt": "For its gases to leave at 50 °C, the model's crowding has to weaken their binding: AlH2(dmap)'s by at least 1.3 eV. On a real face they may stay, or react in another way.", "route": "One closed route along that cycle's net flows, for one unit of Cu9Al4. Others run beside it, so its net reaction needn't be the balance.", "net": {"reaction": "9 Cu(dmap)2(g) + 15 [AlH(CH3)2]2(g) → Cu9Al4(s) + 18 Al(dmap)(CH3)2(g) + 8 Al(CH3)3(g) + 15 H2(g)", "electronic energy, and free energy at 200, 300 and 400 °C with each gas at 1 bar, in eV": {"rev-vdW-DF2": [-36.11, -46.55, -48.58, -50.64], "r²SCAN+rVV10": [-35.75, -46.19, -48.22, -50.28], "optB88-vdW": [-35.15, -45.58, -47.62, -49.68], "RPBE": [-33.31, -43.74, -45.78, -47.84]}, "agreement": "The functionals agree on the sign at 300 °C, where they differ by up to 2.80 eV, or 6% of its mean size.", "by_other_methods": {"about": "Enthalpy at 298 K, partly from measurement. The gases and the solid's free atoms are in each method, in Gaussians, with rev-vdW-DF2's vibrations. The atoms condense by their elements' measured enthalpies of sublimation (CRC Handbook, 2000), and a compound forms from its elements in rev-vdW-DF2. It has no spin–orbit coupling, whose lowering of a heavy atom would put deposition further downhill. No rate or simulation uses it. Against the tabulated enthalpies of 12 reductions of gaseous halides and oxides by H₂, the mean absolute error was 0.46 eV (20% of the mean size) in ωB97M-V, 0.55 (23%) in ωB97M(2) and 0.35 (15%) in CCSD(T). So ωB97M-V missed our pass mark (0.5 eV and 15%). On the 26 reactions by which the slabs' methods were checked, the mean absolute error was 0.72 eV (21% of the mean size) in ωB97M-V, 0.85 (25%) in ωB97M(2) and 0.32 (9.4%) in CCSD(T). On the 3 that burn ligands, the mean absolute error was 1.68 eV (2.7% of the mean size) in ωB97M-V, 1.68 (2.7%) in ωB97M(2) and 0.32 (2.1%) in CCSD(T) (on the 1 that gave a value). No scored case had Rh or Ir.", "enthalpy_at_25_°C_eV": {"ωB97M-V": -37.18, "ωB97M(2)": -36.47}}}, "doses": [{"dose": "Cu(dmap)2", "sum": "9 Cu(dmap)2(g) → 9 Cu* + 18 dmap*", "steps": [{"step": "Cu(dmap)2(g) → Cu(dmap)2*", "times": "9", "rev-vdW-DF2": [-5.0, 0.0, 3.7, 3.7, 3.6], "r²SCAN+rVV10": [-5.22, 0.0, 3.7, 3.7, 3.6], "optB88-vdW": [-5.29, 0.0, 3.7, 3.7, 3.6], "RPBE": [-2.72, 0.0, 3.7, 3.7, 3.6]}, {"step": "Cu(dmap)2* → Cu(dmap)* + dmap*", "times": "9", "rev-vdW-DF2": [-0.71, 0.6, 8.0, 9.1, 9.9], "r²SCAN+rVV10": [-0.54, 0.76, 6.3, 7.7, 8.7], "optB88-vdW": [-0.68, 0.6, 8.0, 9.1, 9.9], "RPBE": [-1.02, 0.03, 13.0, 13.1, 13.1], "bonds_at_the_saddle": "Cu–O 3.07 Å", "log10_prefactor": 14.4}, {"step": "Cu(dmap)* → Cu* + dmap*", "times": "9", "note": "Its top is the highest of several saddles.", "rev-vdW-DF2": [0.02, 0.54, 7.0, 7.9, 8.6], "r²SCAN+rVV10": [0.34, 0.78, 4.3, 5.8, 6.8], "optB88-vdW": [-0.05, 0.46, 7.8, 8.6, 9.2], "RPBE": [0.25, 0.64, 5.8, 7.0, 7.8], "bonds_at_the_saddle": "Cu–N 2.79 Å", "log10_prefactor": 12.7}]}, {"dose": "AlH(CH3)2", "sum": "15 [AlH(CH3)2]2(g) + 9 Cu* + 18 dmap* → Cu9Al4(s) + 18 Al(dmap)(CH3)2(g) + 8 Al(CH3)3(g) + 15 H2(g)", "steps": [{"step": "[AlH(CH3)2]2(g) → 2 AlH(CH3)2*", "times": "15", "rev-vdW-DF2": [-1.96, 0.0, 4.8, 4.4, 2.9], "r²SCAN+rVV10": [-2.32, 0.0, 4.9, 4.8, 4.2], "optB88-vdW": [-1.93, 0.0, 4.8, 4.5, 3.1], "RPBE": [-0.69, 0.0, 4.7, 3.1, 1.2]}, {"step": "AlH(CH3)2* → AlH(CH3)* + CH3*", "times": "30", "note": "Its lowest proposed path had no saddle. Any further barrier is the height of a pose on that path over the lowest one.", "rev-vdW-DF2": [-0.3, 0.2, 12.0, 12.5, 12.8], "r²SCAN+rVV10": [-0.08, 0.32, 10.7, 11.4, 11.9], "optB88-vdW": [-0.39, 0.14, 12.6, 13.0, 13.1], "RPBE": [-0.43, 0.09, 13.0, 13.1, 13.1], "log10_prefactor": 14.2}, {"step": "AlH(CH3)* → Al(CH3)* + H*", "times": "30", "rev-vdW-DF2": [0.35, 0.82, 5.1, 6.6, 7.7], "r²SCAN+rVV10": [0.52, 0.92, 4.0, 5.7, 6.9], "optB88-vdW": [0.3, 0.86, 4.7, 6.3, 7.4], "RPBE": [0.29, 0.81, 5.3, 6.7, 7.8], "bonds_at_the_saddle": "Al–H 2.55 Å", "log10_prefactor": 13.8}, {"step": "Al(CH3)* + dmap* → Al(dmap)(CH3)*", "times": "18", "note": "Its top is the highest of several saddles.", "rev-vdW-DF2": [-0.34, 0.54, 6.6, 7.6, 8.3], "r²SCAN+rVV10": [-0.59, 0.53, 6.7, 7.7, 8.4], "optB88-vdW": [-0.33, 0.52, 6.8, 7.8, 8.4], "RPBE": [-0.3, 0.57, 6.3, 7.3, 8.0], "bonds_at_the_saddle": "Al–O 3.13 Å", "log10_prefactor": 12.3}, {"step": "Al(CH3)* → Al* + CH3*", "times": "4", "rev-vdW-DF2": [-0.15, 0.39, 7.7, 8.5, 9.0], "r²SCAN+rVV10": [-0.12, 0.43, 7.3, 8.1, 8.7], "optB88-vdW": [-0.17, 0.39, 7.8, 8.5, 9.0], "RPBE": [0.01, 0.63, 5.2, 6.3, 7.1], "bonds_at_the_saddle": "Al–C 3.16 Å", "log10_prefactor": 11.9}, {"step": "Al(dmap)(CH3)* + CH3* → Al(dmap)(CH3)2*", "times": "18", "rev-vdW-DF2": [0.21, 0.64, 5.0, 6.2, 7.0], "r²SCAN+rVV10": [0.02, 0.53, 6.2, 7.2, 7.9], "optB88-vdW": [0.32, 0.69, 4.5, 5.7, 6.6], "RPBE": [0.56, 0.88, 2.4, 4.0, 5.2], "bonds_at_the_saddle": "Al–C 2.70 Å", "log10_prefactor": 11.8}, {"step": "Al(dmap)(CH3)2* → Al(dmap)(CH3)2(g)", "times": "18", "rev-vdW-DF2": [1.91, 1.91, -0.1, 3.3, 5.6], "r²SCAN+rVV10": [2.15, 2.15, -2.8, 1.1, 3.8], "optB88-vdW": [1.99, 1.99, -1.0, 2.5, 5.0], "RPBE": [0.21, 0.21, 13.0, 13.1, 13.1], "log10_prefactor": 20.0}, {"step": "Al(CH3)* + CH3* → Al(CH3)2*", "times": "8", "rev-vdW-DF2": [0.18, 0.55, 6.5, 7.5, 8.3], "r²SCAN+rVV10": [-0.06, 0.42, 7.9, 8.7, 9.2], "optB88-vdW": [0.29, 0.6, 6.0, 7.1, 7.9], "RPBE": [0.4, 0.7, 4.9, 6.2, 7.1], "bonds_at_the_saddle": "Al–C 3.56 Å", "log10_prefactor": 12.4}, {"step": "Al(CH3)2* + CH3* → Al(CH3)3*", "times": "8", "rev-vdW-DF2": [0.28, 0.33, 8.5, 9.1, 9.6], "r²SCAN+rVV10": [0.12, 0.24, 9.6, 10.0, 10.3], "optB88-vdW": [0.32, 0.35, 8.4, 9.0, 9.5], "RPBE": [0.28, 0.32, 8.7, 9.3, 9.7], "bonds_at_the_saddle": "Al–C 2.78 Å", "log10_prefactor": 12.1}, {"step": "Al(CH3)3* → Al(CH3)3(g)", "times": "8", "rev-vdW-DF2": [1.25, 1.25, 5.7, 7.9, 9.4], "r²SCAN+rVV10": [1.51, 1.51, 2.9, 5.6, 7.4], "optB88-vdW": [1.26, 1.26, 5.6, 7.8, 9.3], "RPBE": [0.37, 0.37, 13.0, 13.1, 13.1], "log10_prefactor": 18.9}, {"step": "2 H* → H2*", "times": "15", "rev-vdW-DF2": [0.36, 0.85, 4.6, 6.1, 7.2], "r²SCAN+rVV10": [0.34, 0.98, 3.3, 5.0, 6.2], "optB88-vdW": [0.46, 0.93, 3.8, 5.4, 6.6], "RPBE": [0.26, 0.89, 4.3, 5.8, 6.9], "bonds_at_the_saddle": "H–H 0.97 Å", "log10_prefactor": 13.6}, {"step": "H2* → H2(g)", "times": "15", "rev-vdW-DF2": [0.05, 0.05, 12.0, 12.0, 11.9], "r²SCAN+rVV10": [0.05, 0.05, 12.1, 12.0, 11.9], "optB88-vdW": [0.06, 0.06, 11.9, 11.9, 11.8], "RPBE": [-0.01, 0.0, 12.7, 12.5, 12.4], "log10_prefactor": 12.4}, {"step": "Cu* → Cu(s)", "times": "9", "reaction_energy_eV": {"rev-vdW-DF2": -0.56, "r²SCAN+rVV10": -0.84, "optB88-vdW": -0.5, "RPBE": -0.47}}, {"step": "2/3 Cu(s) + Al* → 1/3 Cu2Al3(s)", "times": "27/2", "reaction_energy_eV": {"rev-vdW-DF2": -0.43, "r²SCAN+rVV10": -0.69, "optB88-vdW": -0.33, "RPBE": -0.49}}, {"step": "9/19 Cu2Al3(s) → 2/19 Cu9Al4(s) + Al*", "times": "19/2", "reaction_energy_eV": {"rev-vdW-DF2": 0.26, "r²SCAN+rVV10": 0.51, "optB88-vdW": 0.18, "RPBE": 0.31}}]}]}, "competing_reactions": {"fastest_steps_of_each_reactant_and_ligand": {"Cu(dmap)2*": [{"step": "Cu(dmap)2* → Cu(dmap)* + dmap*", "values": "as above"}, {"step": "Cu(dmap)2* → Cu(CH3N(CH3)CH2C(CH3)O)(dmap)* + H*", "rev-vdW-DF2": [0.67, 1.88, -3.3, -0.2, 2.0], "r²SCAN+rVV10": [0.83, 2.11, -5.8, -2.3, 0.3], "optB88-vdW": [0.63, 1.87, -3.2, -0.1, 2.1], "RPBE": [0.85, -0.6, 2.0, 3.9], "bonds_at_the_saddle": "C–H 2.09 Å", "log10_prefactor": 16.3}, {"step": "Cu(dmap)2* + H* → Cu(dmap)* + Hdmap*", "rev-vdW-DF2": [0.37, 1.91, -4.7, -1.3, 1.2], "r²SCAN+rVV10": [0.43, 2.01, -5.8, -2.1, 0.4], "optB88-vdW": [0.58, 2.07, -6.5, -2.7, -0.1], "RPBE": [-0.07, 1.5, -0.4, 2.3, 4.2], "bonds_at_the_saddle": "Cu–O 2.47 Å, O–H 1.29 Å", "log10_prefactor": 15.5}, {"step": "Cu(dmap)2* → Cu(dmap)2(g)", "rev-vdW-DF2": [5.0, 5.0, -32.7, -23.6, -17.2], "r²SCAN+rVV10": [5.22, 5.22, -35.0, -25.5, -18.9], "optB88-vdW": [5.29, 5.29, -35.7, -26.1, -19.4], "RPBE": [2.72, 2.72, -8.4, -3.5, -0.1], "log10_prefactor": 20.4}], "AlH(CH3)2*": [{"step": "AlH(CH3)2* → AlH(CH3)* + CH3*", "values": "as above"}, {"step": "AlH(CH3)2* → Al(CH3)2* + H*", "rev-vdW-DF2": [0.24, 0.68, 6.6, 7.8, 8.6], "r²SCAN+rVV10": [0.39, 0.74, 5.9, 7.2, 8.2], "optB88-vdW": [0.2, 0.74, 5.9, 7.2, 8.2], "RPBE": [0.26, 0.75, 5.8, 7.2, 8.1], "bonds_at_the_saddle": "Al–H 2.62 Å", "log10_prefactor": 13.7}, {"step": "AlH(CH3)2* → AlH(CH3)2(g)", "rev-vdW-DF2": [1.75, 1.75, 0.3, 3.3, 5.5], "r²SCAN+rVV10": [2.03, 2.03, -2.7, 0.9, 3.4], "optB88-vdW": [1.75, 1.75, 0.3, 3.4, 5.5], "RPBE": [1.03, 1.03, 8.1, 9.8, 10.9], "log10_prefactor": 18.8}], "dmap*": [{"step": "dmap* → CH3N(CH3)CH2C(CH3)O* + H*", "rev-vdW-DF2": [0.26, -2.3, 0.4, 2.4], "r²SCAN+rVV10": [0.34, 1.68, -3.0, -0.1, 1.9], "optB88-vdW": [0.18, -2.3, 0.4, 2.3], "RPBE": [0.37, 1.59, -2.0, 0.6, 2.5], "bonds_at_the_saddle": "C–H 2.02 Å", "log10_prefactor": 14.7}], "CH3*": [{"step": "CH3* → CH2* + H*", "rev-vdW-DF2": [0.47, 1.75, -4.9, -2.0, 0.1], "r²SCAN+rVV10": [0.65, 1.89, -6.4, -3.1, -0.9], "optB88-vdW": [0.37, 1.79, -5.3, -2.3, -0.1], "RPBE": [0.61, 1.88, -6.2, -3.0, -0.8], "bonds_at_the_saddle": "C–H 1.62 Å", "log10_prefactor": 13.5}, {"step": "CH3* → CH3(g)", "rev-vdW-DF2": [2.46, 2.46, -9.4, -5.0, -2.0], "r²SCAN+rVV10": [2.31, 2.31, -7.8, -3.7, -0.9], "optB88-vdW": [2.5, 2.5, -9.7, -5.3, -2.2], "RPBE": [2.09, 2.09, -5.4, -1.8, 0.8], "log10_prefactor": 16.6}]}, "the_precursor_alone": {"about": "One dose and purge of the precursor on the clean face at 400 °C, in rev-vdW-DF2's simulation.", "gases_given_off_less_taken_up_per_nm2": {"CH3N(CH3)CH2C(CH3)O(g)": 4600, "Cu(dmap)2(g)": -3500, "Hdmap(g)": 2400, "H2(g)": 1100, "CH3NCH2(g)": 2.9, "HCN(g)": 0.32, "CH3CCH(g)": 0.077}, "left_on_each_nm2": {"Cu*": 8.2, "O*": 3.2, "CHCC*": 3.1, "C*": 0.25}, "one_of_its_routes": "Cu(dmap)2(g) → Cu(s) + Hdmap(g) + CH3N(CH3)CH2C(CH3)O(g)", "steps": [{"step": "Cu(dmap)2(g) → Cu(dmap)2*", "values": "as above"}, {"step": "Cu(dmap)2* → Cu(dmap)* + dmap*", "values": "as above"}, {"step": "Cu(dmap)* → Cu* + dmap*", "values": "as above"}, {"step": "dmap* → CH3N(CH3)CH2C(CH3)O* + H*", "values": "as above"}, {"step": "dmap* + H* → Hdmap*", "rev-vdW-DF2": [1.08, 1.37, -1.3, 1.2, 2.9], "r²SCAN+rVV10": [0.96, 1.39, -1.6, 0.9, 2.7], "optB88-vdW": [1.26, 1.48, -2.6, 0.1, 2.0], "RPBE": [0.95, 1.37, -1.4, 1.1, 2.8], "bonds_at_the_saddle": "O–H 1.26 Å", "log10_prefactor": 13.2}, {"step": "Hdmap* → Hdmap(g)", "rev-vdW-DF2": [1.5, 1.5, 3.4, 6.0, 7.8], "r²SCAN+rVV10": [1.68, 1.68, 1.4, 4.4, 6.4], "optB88-vdW": [1.6, 1.6, 2.3, 5.1, 7.0], "RPBE": [0.24, 0.24, 13.0, 13.1, 13.1], "log10_prefactor": 19.1}, {"step": "CH3N(CH3)CH2C(CH3)O* → CH3N(CH3)CH2C(CH3)O(g)", "rev-vdW-DF2": [2.81, 2.81, -8.6, -3.6, -0.1], "r²SCAN+rVV10": [2.95, 2.95, -10.1, -4.8, -1.1], "optB88-vdW": [3.01, 3.01, -10.8, -5.4, -1.6], "RPBE": [1.32, 1.32, 7.3, 9.5, 11.1], "log10_prefactor": 21.1}, {"step": "Cu* → Cu(s)", "values": "as above"}]}, "by_thermodynamics": {"about": "Each reactant's most favourable overall reaction by itself or with the film, whatever its rate, among the calculated solids and this network's gases, by rev-vdW-DF2's free energy at 300 °C.", "Cu(dmap)2": {"reaction": "82/5 CuAl(s) + Cu(dmap)2(g) → 29/15 Cu9Al4(s) + 2/3 Al2O3(s) + 4/3 Al4C3(s) + 2 AlN(s) + 6 CH4(g)", "electronic energy, and free energy at 200, 300 and 400 °C with each gas at 1 bar, in eV": {"rev-vdW-DF2": [-16.67, -20.21, -20.8, -21.41], "r²SCAN+rVV10": [-18.02, -21.56, -22.15, -22.75], "optB88-vdW": [-17.95, -21.49, -22.09, -22.69], "RPBE": [-14.76, -18.3, -18.89, -19.49]}, "agreement": "The functionals agree on the sign at 300 °C, where they differ by up to 3.26 eV, or 16% of its mean size."}, "AlH(CH3)2": {"reaction": "AlH(CH3)2(g) → 1/4 Al4C3(s) + H2(g) + 5/4 CH4(g)", "electronic energy, and free energy at 200, 300 and 400 °C with each gas at 1 bar, in eV": {"rev-vdW-DF2": [-1.36, -1.75, -1.82, -1.89], "r²SCAN+rVV10": [-1.48, -1.88, -1.94, -2.01], "optB88-vdW": [-1.33, -1.72, -1.79, -1.85], "RPBE": [-0.99, -1.39, -1.45, -1.52]}, "agreement": "The functionals agree on the sign at 300 °C, where they differ by up to 0.49 eV, or 28% of its mean size."}}, "decomposition_in_the_gas": {"method": "Single points in Gaussian bases in our DFT code, on PBE0-D3(BJ) structures, for the single steps that a search with the learned potential OrbMol-v2 found likeliest. Saddles have transition-state theory's rates, and bonds that break without one a ceiling, from rejoining at every collision. The rates are for 10 Pa of the vapour in 100 Pa of N2, and are forward ones alone, so less is lost where the products rejoin. Surfaces, chains and routes of several steps aren't counted, and can be far faster. Against 5 measured rates of silanes' and aluminium alkyls' eliminations at high pressure, the rates were off by a mean factor of 18.1 in ωB97M-V, 19.8 in PBE0-D3(BJ) and 86.0 in r²SCAN-D4. As free-energy barriers, in ωB97M-V, 8 differences between them of over 0.2 eV (0.68 on average) were 29% off, and 100% had the right sign. So ωB97M-V missed our pass mark (tenfold, with differences under 50% off and 85% right in sign). No transition metal's rate was checked, nor the slowing at low pressure. These rates aren't in the simulation.", "Cu(dmap)2": {"fastest_at_400_°C": "Cu(dmap)2 → CuH(dmap) + CH3N(CH3)CH2C(CH3)O", "log10 of the calculated channels' forward rate per second at 200, 300 and 400 °C": {"ωB97M-V": [-3.4, -0.4, 1.7], "PBE0-D3(BJ)": [-2.5, 0.4, 2.4], "r²SCAN-D4": [-1.3, 1.3, 3.2], "ωB97M(2)": [-3.2, -0.2, 1.9]}}, "AlH(CH3)2": {"fastest_at_400_°C": "AlH(CH3)2 → AlH(CH3) + CH3", "log10 of a ceiling on the calculated channels' forward rate per second at 200, 300 and 400 °C": {"ωB97M-V": [-20.9, -14.0, -9.5], "PBE0-D3(BJ)": [-19.9, -12.5, -7.8], "r²SCAN-D4": [-18.8, -11.5, -6.9], "ωB97M(2)": [-21.1, -13.9, -9.3], "CCSD(T)": [-20.2, -13.2, -8.7]}, "notes_on_the_results": {"doubts": ["The splitting of Al2H2(CH3)4 or Al3H3(CH3)6 isn't counted as decomposition. In ωB97M-V, under 0.1% of the formula units in 10 Pa are single AlH(CH3)2 at 100 °C, and 99.9% at 400 °C. The total lacks their reactions with each other, and the oligomers' own channels."]}}}}, "simulated_growth": {"about": "Simulated every 25 °C. Growth is the metal's atoms a nm² in the last cycle, and counts from 0.15. It's unlimited, as in chemical vapour deposition, if it's over 30 or if a dose of the precursor by itself still deposits over a quarter as much after 200 to 1,900 s of it, on the shared steps, which lack any traps or routes that this cycle's add. That deposit may then still be changing, by tenfold or more. What one reactant deposits otherwise is named at about that share, and etching is a net loss of the metal. Such rates assume an endless supply of gas. Self-limited growth needn't be saturated, since the cycle may clear the residues that stop a reactant by itself. A window is where growth is self-limited, the metal's share of the deposit is within 9 at.% of the film's, the precursor doesn't go on depositing with its residues, and no foreign solid is named. One is named only if it's favoured at the end of every dose (in unlimited growth, of the precursor's), among the elements and the incomplete set of compounds, nearly all binary, that were calculated. The face also has to hold over one atom a nm² of each of its foreign elements, even if only in whole ligands, so a solid may be favoured within a window too. Of several, the one that gains most for each of its atoms is named, though another may be more stable. All four functionals put every checked deposition from a halide, a carbonyl or RuO4 too far uphill, by about half of its enthalpy's mean size, so a lack of growth, or etching, may be false even where they agree.", "doubt": "Any metal from the precursor by itself grows at this compound face's rates, though it would soon cover the face, so such growth may be false. As the precursor lands, a ligand already lets go of much of its hold on the metal, so its binding includes that, and its first barriers aren't those of the whole molecule. Whether a search finds such a form is partly chance, and can make similar precursors' binding differ by over 2 eV. The precursor's carbon has no sink in the model's main runs, so any that stays shuts the face, and limits the growth by assumption. A lack of deposition by the precursor alone, or a window's upper end, is therefore no sign that it's stable. In the other limit, if its carbon can also become graphite with no barrier, which may be too easy, the precursor alone first goes on depositing at 175 °C in rev-vdW-DF2. Only bare C atoms and chains become graphite, so any other fragments can jam the face, and delay that by over 100 K. In rev-vdW-DF2 at 50 to 100, 250 to 275 and 375 to 400 °C a dose converts or removes nearly all of the main solid in the one layer within reach, so with a deeper reach it might go on. Near or below the simulated amounts of O*, DFT's layers rebuild the face or react, so their saturation is unsure, and a real face may go on reacting.", "rev-vdW-DF2": {"outcomes": {"50 °C": "self-limited growth, off the film's composition; a dose converts or removes nearly all of the main solid within reach, so the amounts may depend on that assumed depth", "75 °C": "growth, off the film's composition; a dose converts or removes nearly all of the main solid within reach, so the amounts may depend on that assumed depth; the co-reactant by itself, from the clean face, goes on depositing its own metal", "100 °C": "the cycles deposit an excess of the co-reactant's metal, off the film's composition, with solid Al2O3 favoured; a dose converts or removes nearly all of the main solid within reach, so the amounts may depend on that assumed depth; the co-reactant by itself, from the clean face, goes on depositing its own metal", "125 to 200 °C": "the cycles deposit an excess of the co-reactant's metal, off the film's composition, with solid Al2O3 favoured; the co-reactant by itself, from the clean face, goes on depositing its own metal", "225 °C": "unlimited growth, off the film's composition, with solid C favoured; the co-reactant by itself, from the clean face, goes on depositing its own metal", "250 to 275 °C": "unlimited growth, off the film's composition, with solid C favoured; a dose converts or removes nearly all of the main solid within reach, so the amounts may depend on that assumed depth; the co-reactant by itself, from the clean face, goes on depositing its own metal", "300 to 350 °C": "unlimited growth, off the film's composition, with solid C favoured; the co-reactant by itself, from the clean face, goes on depositing its own metal", "375 to 650 °C": "unlimited growth, off the film's composition, with solid C favoured; a dose converts or removes nearly all of the main solid within reach, so the amounts may depend on that assumed depth; the co-reactant by itself, from the clean face, goes on depositing its own metal"}, "°C": [100, 150, 200, 250, 300, 350, 400], "Cu in a cycle": [4.8, 3.8, 3.7, 5.2, 31, 230, 1300], "Al in a cycle": [50, 1500, 19000, 150000, 840000, 3100000, 4400000], "Cu from the precursor alone, with no sink for its carbon": [0, 0.046, 0.89, 2.9, 28, 220, 880], "Cu from the precursor alone, if its residues can form solids, and its carbon graphite, with no barrier": [0, 0.046, 0.89, 2.9, 29, 210, 870], "atoms from AlH(CH3)2 alone, in one dose after a long exposure of the clean face": [52, 1500, 19000, 160000, 840000, 3100000, 4400000], "C left in broken ligands by its first dose": [0, 0, 0, 4.3, 9.5, 9.6, 9.6]}, "r²SCAN+rVV10": {"outcomes": {"50 to 100 °C": "self-limited growth, off the film's composition", "125 °C": "growth, with solid Al2O3 favoured; a dose converts or removes nearly all of the main solid within reach, so the amounts may depend on that assumed depth; the co-reactant by itself, from the clean face, goes on depositing its own metal", "150 °C": "growth, off the film's composition, with solid Al2O3 favoured; a dose converts or removes nearly all of the main solid within reach, so the amounts may depend on that assumed depth; the co-reactant by itself, from the clean face, goes on depositing its own metal", "175 °C": "the cycles deposit an excess of the co-reactant's metal, off the film's composition, with solid Al2O3 favoured; a dose converts or removes nearly all of the main solid within reach, so the amounts may depend on that assumed depth; the co-reactant by itself, from the clean face, goes on depositing its own metal", "200 °C": "the cycles deposit an excess of the co-reactant's metal, off the film's composition, with solid Al2O3 favoured; the co-reactant by itself, from the clean face, goes on depositing its own metal", "225 to 325 °C": "unlimited growth, off the film's composition, with solid Al2O3 favoured; the co-reactant by itself, from the clean face, goes on depositing its own metal", "350 °C": "unlimited growth, off the film's composition, with solid C favoured; the co-reactant by itself, from the clean face, goes on depositing its own metal", "375 to 500 °C": "unlimited growth, off the film's composition, with solid C favoured; a dose converts or removes nearly all of the main solid within reach, so the amounts may depend on that assumed depth; the co-reactant by itself, from the clean face, goes on depositing its own metal", "525 to 550 °C": "unlimited growth, off the film's composition, with solid Al2O3 favoured; a dose converts or removes nearly all of the main solid within reach, so the amounts may depend on that assumed depth; the co-reactant by itself, from the clean face, goes on depositing its own metal", "575 to 625 °C": "unlimited growth, off the film's composition, with solid C favoured; a dose converts or removes nearly all of the main solid within reach, so the amounts may depend on that assumed depth; the co-reactant by itself, from the clean face, goes on depositing its own metal", "650 °C": "unlimited growth, off the film's composition, with solid C favoured; the co-reactant by itself, from the clean face, goes on depositing its own metal"}, "°C": [100, 150, 200, 250, 300, 350, 400], "Cu in a cycle": [1.9, 6.8, 3.4, 2.2, 7.0, 51, 410], "Al in a cycle": [1.1, 11, 300, 4600, 36000, 210000, 940000], "Cu from the precursor alone, with no sink for its carbon": [0, 0.0072, 0.2, 0.73, 6.7, 51, 280], "Cu from the precursor alone, if its residues can form solids, and its carbon graphite, with no barrier": [0, 0.0072, 0.2, 0.73, 6.7, 51, 280], "atoms from AlH(CH3)2 alone, in one dose after a long exposure of the clean face": [0.27, 11, 300, 4600, 37000, 210000, 940000], "still_changing_in_the_last_cycle": "50 and 225 °C", "C left in broken ligands by its first dose": [0, 0, 0, 1.2, 8.8, 7.5, 7.3]}, "optB88-vdW": {"outcomes": {"50 °C": "self-limited growth, off the film's composition; a dose converts or removes nearly all of the main solid within reach, so the amounts may depend on that assumed depth", "75 °C": "self-limited growth; a dose converts or removes nearly all of the main solid within reach, so the amounts may depend on that assumed depth", "100 °C": "growth, off the film's composition, with solid Al2O3 favoured; a dose converts or removes nearly all of the main solid within reach, so the amounts may depend on that assumed depth; the co-reactant by itself, from the clean face, goes on depositing its own metal", "125 °C": "the cycles deposit an excess of the co-reactant's metal, off the film's composition, with solid Al2O3 favoured; a dose converts or removes nearly all of the main solid within reach, so the amounts may depend on that assumed depth; the co-reactant by itself, from the clean face, goes on depositing its own metal", "150 to 200 °C": "the cycles deposit an excess of the co-reactant's metal, off the film's composition, with solid Al2O3 favoured; the co-reactant by itself, from the clean face, goes on depositing its own metal", "225 to 250 °C": "unlimited growth, off the film's composition, with solid C favoured; the co-reactant by itself, from the clean face, goes on depositing its own metal", "275 to 350 °C": "unlimited growth, off the film's composition, with solid C favoured; a dose converts or removes nearly all of the main solid within reach, so the amounts may depend on that assumed depth; the co-reactant by itself, from the clean face, goes on depositing its own metal", "375 to 400 °C": "unlimited growth, off the film's composition, with solid C favoured; the co-reactant by itself, from the clean face, goes on depositing its own metal", "425 to 600 °C": "unlimited growth, off the film's composition, with solid C favoured; a dose converts or removes nearly all of the main solid within reach, so the amounts may depend on that assumed depth; the co-reactant by itself, from the clean face, goes on depositing its own metal", "625 to 650 °C": "unlimited growth, off the film's composition, with solid C favoured; the co-reactant by itself, from the clean face, goes on depositing its own metal"}, "°C": [100, 150, 200, 250, 300, 350, 400], "Cu in a cycle": [5.8, 4.3, 3.6, 4.1, 24, 150, 780], "Al in a cycle": [12, 270, 4100, 37000, 160000, 690000, 2200000], "Cu from the precursor alone, with no sink for its carbon": [0, 0, 0.76, 1.5, 10, 130, 710], "Cu from the precursor alone, if its residues can form solids, and its carbon graphite, with no barrier": [0, 0, 0.76, 1.5, 10, 130, 710], "atoms from AlH(CH3)2 alone, in one dose after a long exposure of the clean face": [9.0, 270, 4100, 38000, 220000, 790000, 2200000], "still_changing_in_the_last_cycle": "225 and 275 °C", "C left in broken ligands by its first dose": [0, 0, 0, 4.0, 9.8, 9.6, 9.7]}, "RPBE": {"outcomes": {"50 °C": "self-limited growth, off the film's composition; a dose converts or removes nearly all of the main solid within reach, so the amounts may depend on that assumed depth", "75 °C": "growth, off the film's composition; a dose converts or removes nearly all of the main solid within reach, so the amounts may depend on that assumed depth; the co-reactant by itself, from the clean face, goes on depositing its own metal", "100 to 125 °C": "the cycles deposit an excess of the co-reactant's metal, off the film's composition; the co-reactant by itself, from the clean face, goes on depositing its own metal", "150 to 200 °C": "the cycles deposit an excess of the co-reactant's metal, off the film's composition, with solid Al4C3 favoured; the co-reactant by itself, from the clean face, goes on depositing its own metal", "225 °C": "the cycles deposit an excess of the co-reactant's metal, off the film's composition, with solid Al4C3 favoured; a dose converts or removes nearly all of the main solid within reach, so the amounts may depend on that assumed depth; the co-reactant by itself, from the clean face, goes on depositing its own metal", "250 to 275 °C": "unlimited growth, off the film's composition, with solid C favoured; a dose converts or removes nearly all of the main solid within reach, so the amounts may depend on that assumed depth; the co-reactant by itself, from the clean face, goes on depositing its own metal", "300 to 425 °C": "unlimited growth, off the film's composition, with solid C favoured; the co-reactant by itself, from the clean face, goes on depositing its own metal", "450 to 575 °C": "unlimited growth, off the film's composition; a dose converts or removes nearly all of the main solid within reach, so the amounts may depend on that assumed depth; the co-reactant by itself, from the clean face, goes on depositing its own metal", "600 °C": "unlimited growth, off the film's composition; the co-reactant by itself, from the clean face, goes on depositing its own metal", "625 to 650 °C": "unlimited growth, off the film's composition, with solid C favoured; the co-reactant by itself, from the clean face, goes on depositing its own metal"}, "°C": [100, 150, 200, 250, 300, 350, 400], "Cu in a cycle": [3.4, 2.8, 4.3, 16, 82, 650, 3600], "Al in a cycle": [42, 870, 7200, 33000, 130000, 210000, 210000], "Cu from the precursor alone, with no sink for its carbon": [0, 0, 0.5, 7.1, 82, 650, 3600], "Cu from the precursor alone, if its residues can form solids, and its carbon graphite, with no barrier": [0, 0, 0.5, 7.1, 82, 650, 3600], "atoms from AlH(CH3)2 alone, in one dose after a long exposure of the clean face": [44, 880, 7200, 33000, 130000, 210000, 210000], "C left in broken ligands by its first dose": [0, 0, 0, 0, 0, 0, 0]}, "rev-vdW-DF2, if every adsorbate crowds every other": {"50 to 100 °C": "no growth of CuAl", "125 °C": "no growth of CuAl; the co-reactant by itself, from the clean face, goes on depositing its own metal", "150 °C": "growth; the co-reactant by itself, from the clean face, goes on depositing its own metal", "175 to 200 °C": "growth, off the film's composition, with solid C favoured; the co-reactant by itself, from the clean face, goes on depositing its own metal", "225 to 275 °C": "the cycles deposit an excess of the co-reactant's metal, off the film's composition, with solid C favoured; the co-reactant by itself, from the clean face, goes on depositing its own metal", "300 °C": "unlimited growth, off the film's composition, with solid C favoured; the co-reactant by itself, from the clean face, goes on depositing its own metal", "325 °C": "the cycles deposit an excess of the co-reactant's metal, off the film's composition, with solid Al2O3 favoured; the co-reactant by itself, from the clean face, goes on depositing its own metal", "350 °C": "unlimited growth, off the film's composition, with solid C favoured; the co-reactant by itself, from the clean face, goes on depositing its own metal", "375 °C": "unlimited growth, off the film's composition, with solid C favoured; a dose converts or removes nearly all of the main solid within reach, so the amounts may depend on that assumed depth; the co-reactant by itself, from the clean face, goes on depositing its own metal", "400 °C": "unlimited growth, off the film's composition, with solid C favoured; the co-reactant by itself, from the clean face, goes on depositing its own metal", "425 to 500 °C": "unlimited growth, off the film's composition, with solid C favoured; a dose converts or removes nearly all of the main solid within reach, so the amounts may depend on that assumed depth; the co-reactant by itself, from the clean face, goes on depositing its own metal", "525 °C": "unlimited growth, off the film's composition, with solid Al2O3 favoured; a dose converts or removes nearly all of the main solid within reach, so the amounts may depend on that assumed depth; the co-reactant by itself, from the clean face, goes on depositing its own metal", "550 to 600 °C": "unlimited growth, off the film's composition; a dose converts or removes nearly all of the main solid within reach, so the amounts may depend on that assumed depth; the co-reactant by itself, from the clean face, goes on depositing its own metal", "625 to 650 °C": "unlimited growth, off the film's composition; the co-reactant by itself, from the clean face, goes on depositing its own metal"}}, "one_simulated_cycle": {"about": "Cycle 35 of rev-vdW-DF2's simulation at 50 °C, on each nm². Only the largest amounts are given.", "doses": [{"dose": "Cu(dmap)2", "gases_given_off_less_taken_up": {"Cu(dmap)2(g)": -6.9, "Al(dmap)(CH3)2(g)": 4.8, "AlH2(dmap)(g)": 2.7, "H2(g)": 1.3, "[AlH(CH3)2]2(g)": 0.53, "Hdmap(g)": 0.33, "Al(CH3)3(g)": 0.034}, "left_after_its_purge": {"Cu*": 8.1, "dmap*": 3.4, "AlH2(dmap)*": 1.7, "AlH(dmap)*": 0.85, "Al(dmap)*": 0.052}, "change_in_solids": {"Cu(s)": 2.7, "Cu3Al(s)": 1.9, "CuAl(s)": -1.8, "Cu9Al4(s)": -0.85}}, {"dose": "AlH(CH3)2", "gases_given_off_less_taken_up": {"[AlH(CH3)2]2(g)": -15, "Al(CH3)3(g)": 15, "H2(g)": 11, "Al(dmap)(CH3)2(g)": 5.1, "AlH(CH3)2(g)": -3.0, "AlH2(dmap)(g)": 0.82, "[AlH(CH3)2]3(g)": -0.24}, "left_after_its_purge": {"AlH2(CH3)*": 5.4, "CH3*": 4.1, "AlH(CH3)*": 2.4, "H*": 0.51, "AlH2(dmap)*": 0.11}, "change_in_solids": {"CuAl(s)": 3.1, "Cu(s)": -2.7, "Cu3Al(s)": -1.9, "Cu9Al4(s)": 1.5}}]}, "simulated_window_up_to_400_°C": {"rev-vdW-DF2": "none", "r²SCAN+rVV10": "none", "optB88-vdW": "75 °C", "RPBE": "none", "agreement": "The functionals disagree on whether there is one.", "rev-vdW-DF2, if every adsorbate crowds every other": "none", "what the precursor's own deposition leaves of each window if its carbon can also become graphite with no barrier": {"optB88-vdW": "75 °C"}, "self-limited growth, without the window's other conditions": {"rev-vdW-DF2": "50 °C", "r²SCAN+rVV10": "50 to 100 °C", "optB88-vdW": "50 to 75 °C", "RPBE": "50 °C"}}}